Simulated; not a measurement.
{"formula": "Mo2CoB2", "space_group": "Immm", "property": "orbital make-up of the electronic states", "method": {"name": "r²SCAN, with Löwdin's projections of the states", "program": "our DFT code", "known_error": "In our tests on 61 crystals, our DFT code and VASP agreed within 0.05 eV on a centre and 1 point on a share nine times in ten, but another choice of orbitals often changes a share by 10 to 60% of itself, and typically moves a centre by 0.1 eV, or by 0.3 for an early metal's d and 0.7 for a metal's p."}, "notes": ["Our DFT code projects the states on free atoms' orbitals, made orthogonal by Löwdin's method, and our own script averages over energy, so counts and shares are approximate.", "A shell's centre is the mean energy of the middle 80% of its filled states, over all its element's atoms, and its marks are the means around their 10% and 90% points. Its count includes its share of the bonds, so a formally empty shell has one too.", "Energies are from the Fermi level, and states are counted down to −12 eV, or −17 for Mo 4d and B 2p. A shell may have gaps between its marks, so its centre is a mean and needn't be a level. Weight in a distant band can pull a mark far out, and the centre too.", "Densities of states are of both spins, and are converged to about 5%, except beside narrow peaks and in dips. Those at the Fermi level are averaged over about 0.1 eV, so beside a steep edge they take in its tail.", "The rest of the states lies in shells that aren't named, such as most elements' outer s, or in no orbital, as between the atoms. Most metals' empty p shells aren't projected on, so their neighbours' counts and shares take in part of that weight."], "structure": {"cell": {"a": 3.155, "b": 4.538, "c": 7.078}, "sites": [["Mo", "4i", 0, 0, 0.2994], ["Co", "2b", 0, 0.5, 0.5], ["B", "4g", 0, 0.2942, 0]], "relaxed_in": "r²SCAN", "starting_structure": "a calculated one from the Materials Project"}, "values": {"filled_shells": {"Mo 4d": {"electrons_per_atom": 5.1, "centre_eV": -3.49, "lower_mark_eV": -7.2, "upper_mark_eV": -0.8}, "Co 3d": {"electrons_per_atom": 7.8, "centre_eV": -2.35, "lower_mark_eV": -4.8, "upper_mark_eV": -0.6}, "B 2p": {"electrons_per_atom": 2.5, "centre_eV": -4.72, "lower_mark_eV": -8.2, "upper_mark_eV": -2.1}}, "states_at_the_fermi_level_per_eV_per_atom": 0.52, "mean_states_per_eV_per_atom_in_ranges_from_the_fermi_level": {"−1.5 to 0 eV": 0.69, "−0.3 to 0 eV": 0.54, "0 to 0.3 eV": 0.5, "0 to 1.5 eV": 0.49}, "shares_at_the_fermi_level_percent": {"Mo 4d": 48, "Co 3d": 42, "B 2p": 7, "the rest": 3}, "states_at_the_fermi_level_per_eV_per_atom_of_its_element": {"Mo 4d": 0.62, "Co 3d": 1.09, "B 2p": 0.094}}, "ground_state": {"method": "r²SCAN", "program": "our DFT code", "energy_above_hull_meV_per_atom": 0, "magnetic_order": "none"}, "notes_on_the_results": {"notes": ["Within 1.5 eV of the Fermi level the density of states, per eV and atom and averaged over about 0.1 eV, is highest (1.01) at −1.20 eV. Within 1.5 eV of the Fermi level it is lowest (0.38) at +0.55 eV."]}, "run_times": {"this_property": ["Our DFT code, r²SCAN single point with density of states (5 atoms, 14×14×14 k-mesh, 25×25×25 k-mesh for the density of states): 33 s on 16 vCPUs (AMD EPYC)."]}}